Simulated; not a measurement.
{"formula": "Ru2AgZn9", "space_group": "P4/mmm", "property": "relaxed structure and formation energy", "method": {"name": "r²SCAN", "program": "dft", "known_error": "On alloys and other crystals with few anions or none in our tests, it missed measured formation enthalpies by 0.05 eV per atom and volumes by 1.5% on average. Its competing phases and elements may have used any of our builds. Put on one zero, their energies agreed within 0.13 meV per atom in nine of ten, but about one magnetic run in fifty ended in another state."}, "notes": ["A learned potential took the relaxation's first steps, and DFT finished it. No distortion of lower symmetry was looked for, except any that an order of spins or orbitals brings, so the crystal may be unstable against one.", "The hull is built from a list of measured and predicted phases of these elements, in the same method. Most of those were relaxed by a learned potential and then loosely by DFT, which in a few left the potential's cell as it was.", "In our tests the cohesive energies of 22 transition metals missed by 0.4 eV per atom on average, and a compound carries its elements' errors in proportion.", "The states at the Fermi level are averaged over about 0.1 eV.", "A label such as Zn1 counts that element's sites, in the structure's order.", "The formation energy is relative to hcp Ru, fcc Ag and hcp Zn.", "Our list of phases has no other structure of this formula, so none was compared."], "structure": {"cell": {"a": 3.785, "c": 11.627}, "sites": [["Ru", "2g", 0, 0, 0.3458], ["Ag", "1a", 0, 0, 0], ["Zn", "1c", 0.5, 0.5, 0], ["Zn", "2e", 0, 0.5, 0.5], ["Zn", "2h", 0.5, 0.5, 0.3344], ["Zn", "4i", 0, 0.5, 0.178]], "relaxed_in": "r²SCAN", "before_relaxation": {"source": "a calculated one from the Alexandria database", "space_group": "P4/mmm", "cell": {"a": 3.828, "c": 11.82}, "sites": [["Ru", "2g", 0, 0, 0.3444], ["Ag", "1a", 0, 0, 0], ["Zn", "1c", 0.5, 0.5, 0], ["Zn", "2e", 0, 0.5, 0.5], ["Zn", "2h", 0.5, 0.5, 0.335], ["Zn", "4i", 0, 0.5, 0.1776]]}}, "values": {"formation_energy_eV_per_atom": -0.112, "energy_above_hull_meV_per_atom": 41, "cohesive_energy_eV_per_atom": 2.5, "band_gap_eV": 0.0, "states_at_fermi_level_per_eV_per_atom": 0.32, "unenhanced_sommerfeld_coefficient_mJ_per_K2_per_mol_of_atoms": 0.76, "density_g_per_cm3": 8.96, "volume_Å3_per_atom": 13.88, "magnetic_order": "none", "dimensions_of_bonding": 3, "is_polar": false, "nearest_neighbours_Å": {"Ru–Zn": 2.61, "Zn–Zn": 2.62, "Ag–Zn": 2.68}, "neighbours": {"Ru": "12 Zn (4 at 2.61, 4 at 2.68 and 4 at 2.72 Å) [cuboctahedron]", "Ag": "12 Zn (4 at 2.68 and 8 at 2.80 Å) [cuboctahedron]", "Zn1": "4 Ag at 2.68 Å and 8 Zn at 2.80 Å [cuboctahedron]", "Zn2": "4 Ru at 2.61 Å and 8 Zn (4 at 2.68 and 4 at 2.70 Å) [cuboctahedron]", "Zn3": "8 Zn (4 at 2.62 and 4 at 2.70 Å) and 4 Ru at 2.68 Å [cuboctahedron]", "Zn4": "8 Zn (2 at 2.62, 4 at 2.68 and 2 at 2.80 Å), 2 Ru at 2.72 Å and 2 Ag at 2.80 Å [cuboctahedron]"}, "shortest_distances_of_other_pairs_Å": {"Ru–Ru": 3.58, "Ag–Ag": 3.79}, "lowest_mixture_of_other_formulas": [{"formula": "RuZn6", "space_group": "Fm-3m", "share_of_atoms": 0.583, "formation_energy_eV_per_atom": -0.162, "structure_is_from": "OQMD"}, {"formula": "RuZn3", "space_group": "I4/mmm", "share_of_atoms": 0.333, "formation_energy_eV_per_atom": -0.175, "structure_is_from": "the Materials Project"}, {"formula": "Ag", "share_of_atoms": 0.083}], "energy_above_that_mixture_meV_per_atom": 41}, "notes_on_the_results": {"notes": ["No lower state came from starting with parallel or opposed spins."]}, "run_times": {"relaxation_and_ground_state": ["The learned potential PET-MAD, first guess at the structure, which DFT may not use (12 atoms): 10 s on 4 vCPUs (Intel Xeon).", "r²SCAN single point, 10 runs (12 atoms): from 8 s (200 k-points, light settings) to 27 s (243 k-points, spin-polarised, light settings) on 4 vCPUs (AMD EPYC), summing to 2.4 min.", "r²SCAN single point, 4 runs (24 atoms, spin-polarised, light settings): from 10 s (98 k-points) to 24 s (128 k-points) on 16 vCPUs (AMD EPYC), summing to 61 s.", "r²SCAN relaxation (12 atoms, 256 k-points, 6 steps): 9 s on 16 vCPUs (AMD EPYC).", "r²SCAN single point with band energies (12 atoms, 256 k-points, bands at 126 k-points): 10 s on 16 vCPUs (AMD EPYC).", "Together these used 32 vCPU-minutes."]}}